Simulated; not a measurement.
{"step": "H in the O vacancy → the vacancy + H on a nearby anion, in a cell of charge +1", "site": "a vacancy of O", "place": "1.5 Å into the amorphous HfO₂ from interface 2, the N face, (000-1), of GaN under HfO₂", "stack": "HfO₂ on GaN(0001)", "model": "The clean cell has 263 atoms and is 11.5 × 11.5 Å in the plane. It repeats 13 Å of GaN and 10 Å of amorphous HfO₂, with no vacuum. The cell is a periodic stack of 13 Å of GaN(0001), at its own r²SCAN lattice in the plane, and 10 Å of amorphous HfO₂, of about 9.7 g/cm³. The channel's two faces have 14 Ga–O, 12 N–Hf, 3 N–H and 1 Ga–H bonds. The film has just enough oxygen to close every shell. The learned potentials NEP89 and PET-MAD melted the film and cooled it over about 110 ps, with restraints that kept the faces' chosen bonds, the layers and a small dipole, and kept it from crystallising. It was chosen from several such quenches for a clean gap and a weak field in the channel, in r²SCAN. r²SCAN made and undid 12 defects in it, to let it settle, and relaxed its atoms and its period. A real interface has many local structures, and this is only one model.", "method": "Plane-wave PAW DFT in our DFT code, with waves that fade out about a cutoff of 510 eV and end at 561, the one k-point (¼, ¼, ¼) and 0.01 eV of Gaussian smearing. A model of springs sketched routes for this step, with its possible partners and the sides from which they meet. A learned potential followed those, and proposed 4 routes. The meta-GGA r²SCAN took a single point at each one's top, and relaxed the ends of the lowest 2, with all atoms free in a fixed lattice. It ran a climbing-image nudged elastic band of five inner images on 1 of them. The screened hybrid HSE06 then relaxed that route's ends and band again. The values in the double range-separated hybrid HISS are single points on HSE06's structures. A charge's periodic images are removed by this study's own solution of Komsa and Pasquarello's model for layered dielectrics. A band edge is the bulk's in the same functional, lined up by the potential in its layer. Every functional's start, top and end were solved with a search for lower electronic states. This is one step at one site of one model, and another mechanism can be lower. The energies have no vibrations, tunnelling or temperature.", "known_errors": "Against 10 measured activation energies of H₂'s reaction with dangling bonds and of the H's loss, with zero-point terms, HSE06 was 0.35 eV off on average (16% of their size). That missed our marks, but beat predicting no change between like cases. The others' mean misses were: HISS 0.36 eV (17%), r²SCAN 0.39 eV (18%). At the Si and Ge of a channel, its barriers counted from H₂ in the gas were on average 0.33 eV too low (21%), and its energies to free an H atom 0.48 eV too high (18%). Some of the measured barriers count from H₂ dissolved in the oxide, which could move that first error by 0.1 eV (6%) either way. Those are all in Si, SiGe, SiC or SiO₂, and no other material's, passivant's or step's energy was checked. In 162 cases drawn at random, a wider search from another seed found a top over 0.1 eV lower in r²SCAN for 11, by up to 1.05 eV (65% of its barrier). In 124 cases, VASP's r²SCAN barrier on the same structures differed by 0.01 eV on average (0.9%).", "notes": ["The two paths differ in whether O240–Hf263 changes, so some of the functionals' spread may come from that."], "conventions": "The reaction energy is the end's less the start's. Each is this route's own local minimum, with the reactants or the products side by side, and their lowest form can lie well under it. Atoms keep their numbers in the clean stack, but for added ones and the site's own H, which follow those, and z runs across the layers. Each near atom is given in one periodic image, so a bond may cross the cell's edge. An IAO charge is an atom's charge in our DFT code's intrinsic atomic orbitals. This thin cell's gap is wider than the bulk's, so it can hold a carrier on atoms that it would leave in a thick layer.", "bonds_in_HSE06": {"broken": ["N9–Hf170", "Hf255–H264", "Hf260–H264"], "formed": ["N9–H264", "O240–Hf263"]}, "barrier_eV": {"HSE06": 1.94, "HISS": 2.17, "r²SCAN": 1.95}, "reverse_barrier_eV": {"HSE06": 0.45, "HISS": 0.61, "r²SCAN": 0.34}, "reaction_energy_eV": {"HSE06": 1.5, "HISS": 1.56, "r²SCAN": 1.61}, "agreement_of_the_functionals": {"spread_of_the_barrier": "0.23 eV, or 12% of HSE06's barrier", "all_give_the_reaction_energy_one_sign": true}, "paths": {"HSE06": {"distance_along_it_angstrom": [0.0, 0.44, 0.86, 1.29, 1.7, 2.2, 2.67], "uncorrected_energy_eV": [0.0, 0.06, 0.4, 1.24, 1.95, 1.55, 1.49], "lengths_angstrom": {"N9–Hf170": [2.23, 2.28, 2.35, 2.43, 2.45, 2.6, 2.69], "N9–H264": [2.69, 2.54, 2.24, 1.83, 1.35, 1.05, 1.03], "Hf170–H264": [2.08, 2.09, 2.07, 2.05, 2.1, 2.33, 2.45], "O240–Hf263": [2.9, 2.68, 2.55, 2.51, 2.49, 2.44, 2.43], "Hf255–H264": [2.07, 2.1, 2.26, 2.54, 2.82, 3.22, 3.46], "Hf260–H264": [2.15, 2.16, 2.27, 2.51, 2.79, 3.07, 3.17]}}, "r²SCAN": {"distance_along_it_angstrom": [0.0, 0.44, 0.8, 1.27, 1.7, 2.13, 2.61], "uncorrected_energy_eV": [0.0, 0.06, 0.35, 1.24, 1.96, 1.67, 1.6], "lengths_angstrom": {"N9–Hf170": [2.24, 2.28, 2.35, 2.43, 2.46, 2.57, 2.67], "N9–H264": [2.69, 2.53, 2.29, 1.84, 1.34, 1.07, 1.04], "Hf170–H264": [2.08, 2.09, 2.07, 2.05, 2.11, 2.3, 2.44], "Hf255–H264": [2.07, 2.1, 2.25, 2.56, 2.84, 3.19, 3.45], "Hf260–H264": [2.15, 2.15, 2.23, 2.49, 2.78, 3.04, 3.15]}}}, "hydrogen's_vibrations_in_r²SCAN": {"moving_atoms_with_all_others_held": ["H264"], "harmonic_modes_per_cm": {"start": [752, 1093, 1475], "top": ["1296i", 996, 1403], "end": [781, 1091, 2972]}, "zero_point_energy_to_add_eV": {"barrier": {"H": -0.057, "D": -0.04}, "reverse_barrier": {"H": -0.152, "D": -0.107}, "reaction_energy": {"H": 0.095, "D": 0.067}}}, "rates": {"about": "Estimates as (kT/h) exp(−barrier/kT), with any zero-point term above, and with no entropy or tunnelling. They are for atoms that already lie as at that end, so the supply of a reactant isn't in them. A barrier under 0.15 eV has none, nor has a path with no top between its ends, or an end that is held or that lies over a dip. The isotope ratio is from the harmonic partition functions of the modes above. An error of 0.1 eV is a factor of 18 at 125 °C, and of 6 at 400 °C.", "forward at 125 °C": {"log10_per_second": {"HSE06": -10.9, "HISS": -13.8, "r²SCAN": -11.0}, "spread_in_decades": 2.9, "rate_over_that_with_D_for_every_moving_H": 1.8}, "forward at 400 °C": {"log10_per_second": {"HSE06": -1.0, "HISS": -2.7, "r²SCAN": -1.0}, "spread_in_decades": 1.7, "rate_over_that_with_D_for_every_moving_H": 1.5}, "reverse at 125 °C": {"log10_per_second": {"HSE06": 9.1, "HISS": 7.1, "r²SCAN": 10.5}, "spread_in_decades": 3.4, "rate_over_that_with_D_for_every_moving_H": 3.8}, "reverse at 400 °C": {"log10_per_second": {"HSE06": 10.9, "HISS": 9.7, "r²SCAN": 11.7}, "spread_in_decades": 2.0, "rate_over_that_with_D_for_every_moving_H": 2.3}}, "electrons_in_HSE06": {"gap of GaN, eV": 3.21, "start": {"iao_charges": {"H264": -0.33, "Hf170": 1.38, "Hf255": 1.4, "Hf260": 1.5, "N9": -0.89}, "localised orbitals over the valence edge of GaN": [{"eV": 4.02, "spin": "both", "filling": 0.0, "largest_shares": {"Hf255": 0.16, "H264": 0.08, "Hf250": 0.04, "Hf260": 0.04}}]}, "top": {"iao_charges": {"H264": 0.05, "Hf170": 1.24, "Hf255": 1.32, "Hf260": 1.42, "N9": -0.88}, "localised orbitals over the valence edge of GaN": [{"eV": 1.32, "spin": "both", "filling": 1.0, "largest_shares": {"H264": 0.27, "N9": 0.15, "Hf170": 0.1, "Hf255": 0.09}}, {"eV": 3.99, "spin": "both", "filling": 0.0, "largest_shares": {"Hf255": 0.19, "Hf170": 0.08, "Hf250": 0.04, "O254": 0.04}}]}, "end": {"iao_charges": {"H264": 0.27, "Hf170": 1.18, "Hf255": 1.25, "Hf260": 1.37, "N9": -0.85}, "localised orbitals over the valence edge of GaN": [{"eV": 1.67, "spin": "both", "filling": 1.0, "largest_shares": {"Hf170": 0.2, "Hf255": 0.18, "Hf260": 0.14, "H264": 0.13}}, {"eV": 3.98, "spin": "both", "filling": 0.0, "largest_shares": {"Hf255": 0.21, "Hf170": 0.07, "Hf260": 0.05, "Hf250": 0.05}}]}}, "ends_in_HSE06": {"start": [{"atom": "H264", "bonds_angstrom": {"Hf255": 2.071, "Hf170": 2.077, "Hf260": 2.153}, "bond_angles_degrees": [93.1, 122.4, 144.1]}, {"atom": "Hf170", "bonds_angstrom": {"O183": 1.97, "H264": 2.077, "O251": 2.111, "N12": 2.13, "N9": 2.234, "N8": 2.258}}, {"atom": "Hf255", "bonds_angstrom": {"O237": 1.898, "O217": 2.022, "H264": 2.071, "O254": 2.167, "N4": 2.193, "O216": 2.27}}, {"atom": "Hf260", "bonds_angstrom": {"O207": 1.959, "O206": 1.963, "O262": 1.998, "O217": 2.101, "H264": 2.153, "O216": 2.246}}, {"atom": "N9", "bonds_angstrom": {"Ga23": 1.954, "Ga27": 1.962, "Ga22": 1.984, "Hf170": 2.234}, "bond_angles_degrees": [85.2, 86.5, 103.5, 103.9, 118.3, 160.6]}], "end": [{"atom": "H264", "bonds_angstrom": {"N9": 1.034, "Hf170": 2.454}, "bond_angles_degrees": [91.7]}, {"atom": "Hf170", "bonds_angstrom": {"O183": 1.948, "O251": 1.975, "N12": 2.216, "N8": 2.266, "H264": 2.454, "Hf255": 3.498}}, {"atom": "Hf255", "bonds_angstrom": {"O237": 1.957, "O217": 2.022, "N4": 2.183, "O254": 2.222, "O216": 2.319, "Hf170": 3.498}}, {"atom": "Hf260", "bonds_angstrom": {"O206": 1.975, "O207": 2.002, "O262": 2.004, "O217": 2.127, "O216": 2.228}}, {"atom": "N9", "bonds_angstrom": {"H264": 1.034, "Ga23": 1.986, "Ga27": 1.991, "Ga22": 2.017}, "bond_angles_degrees": [96.4, 106.4, 107.8, 108.1, 116.9, 118.9]}]}, "near_atoms_in_HSE06_angstrom": {"start": {"H264": [-0.02, -0.82, -1.07], "N9": [0.5, 0.42, 1.26], "Hf170": [1.81, -0.78, -0.09], "Ga22": [-0.11, -1.32, 2.0], "Ga23": [-0.86, 1.68, 1.87], "Hf260": [-1.2, 0.14, -2.59], "Hf255": [-1.35, -2.39, -0.87], "N4": [-1.8, -1.89, 1.22], "O183": [2.3, 0.07, -1.8], "O217": [-2.57, -0.84, -1.33], "N8": [1.23, -2.52, 1.22], "Ga27": [2.18, 1.18, 1.95], "O206": [-1.7, 1.92, -1.92], "N5": [-2.66, 1.33, 1.21], "O244": [1.25, 2.71, -1.51], "N12": [3.35, -0.29, 1.3], "O262": [0.39, 1.04, -3.4], "O216": [-0.87, -2.03, -3.05], "H166": [-0.48, 3.63, 0.45], "N2": [-0.42, 3.53, 1.47], "O251": [2.82, -2.36, -1.06], "N37": [-0.07, -1.29, 3.92], "Ga26": [2.99, -2.08, 2.07], "O254": [-0.12, -4.12, -1.31], "N38": [-0.92, 1.75, 3.85], "N42": [2.17, 1.05, 3.88], "Hf263": [3.78, -1.23, -2.53], "O240": [-4.86, -1.18, -3.15]}, "top, those over 0.1 Å from the start": {"H264": [0.0, 0.0, 0.0], "Hf170": [1.88, -0.91, -0.25], "O183": [2.37, 0.0, -1.9], "O216": [-0.78, -1.98, -3.0], "O251": [2.92, -2.41, -1.11], "Hf263": [3.97, -1.24, -2.6], "O240": [-5.08, -1.18, -3.13]}, "end, those over 0.1 Å from the start": {"H264": [0.13, 0.57, 0.33], "N9": [0.4, 0.52, 1.33], "Hf170": [1.9, -1.0, -0.31], "Ga23": [-0.97, 1.79, 2.0], "Hf260": [-1.12, 0.1, -2.54], "O183": [2.4, -0.03, -1.92], "O206": [-1.62, 1.89, -1.86], "O251": [2.95, -2.45, -1.13], "Hf263": [4.01, -1.25, -2.63], "O240": [-5.09, -1.2, -3.12]}}, "in_a_second_code_eV": {"about": "r²SCAN single points on the same structures, over the start and uncorrected.", "VASP 6.6.1": {"top": 1.95, "end": 1.62}, "our DFT code": {"top": 1.96, "end": 1.6}}, "run_times": ["r²SCAN relaxation in our DFT code (263 atoms): 176 s on 16 vCPUs (AMD EPYC).", "r²SCAN single point with a search for lower states in our DFT code, 4 runs (263 atoms): 175 to 587 s each on 32 vCPUs (AMD EPYC).", "searches for saddles and their ends with a learned potential, and not DFT (263 atoms): 31 s on one shared H100.", "r²SCAN single point in our DFT code, 4 runs (263 atoms): 62 to 161 s each on 16 vCPUs (AMD EPYC, Intel Xeon).", "r²SCAN relaxation of a reaction's end in our DFT code, 4 runs (263 atoms): 130 to 924 s each on 16 vCPUs (AMD EPYC, Intel Xeon, Intel Xeon 6975P-C).", "r²SCAN elastic band in our DFT code (263 atoms): 743 s on 32 vCPUs (AMD EPYC).", "HSE06 relaxation in our DFT code (263 atoms): 33 s on one H200.", "HSE06 single point with a search for lower states in our DFT code (263 atoms): 1,140 s on 32 vCPUs (AMD EPYC).", "HSE06 relaxation of a reaction's end in our DFT code, 2 runs (263 atoms): 269 to 634 s each on 32 vCPUs (AMD EPYC, AMD EPYC 9755).", "HSE06 elastic band in our DFT code (263 atoms): 115 s on one H100.", "HSE06 single point with a search for lower states in our DFT code, 3 runs (263 atoms): 60 to 67 s each on one H100.", "HISS single point with a search for lower states in our DFT code, 3 runs (263 atoms): 77 to 85 s each on one H100.", "HISS single point with a search for lower states in our DFT code (263 atoms): 1,463 s on 32 vCPUs (AMD EPYC).", "r²SCAN displacements of hydrogen in our DFT code, 3 runs (263 atoms): 345 to 425 s each on 16 vCPUs (AMD EPYC, Intel Xeon)."]}